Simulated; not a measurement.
{"material": "amorphous LaAlO₃", "defect": "P in place of O", "method": "These results are calculated by density functional theory, in the hybrid HSE06 unless a key names another functional. The film is modelled by 6 periodic cells, with no surface, which were chosen from 8 for a low energy and a wide gap. First the learned potential PET-MAD-S 1.6 quenched them from the melt at about 60 K/ps, with springs to keep hot anions from pairing. r²SCAN then aged each by keeping whichever of over 100 local disturbances lowered it, and r²SCAN+rVV10 relaxed it to zero stress. Plain r²SCAN then relaxed its atoms once more. Each site is a random O atom of a cell. The film only relaxes about the defect, and isn't melted or annealed with it, so an impurity that was there during growth may be bonded otherwise. Our plane-wave PAW DFT code relaxed each charge at fixed volume and spin, first in r²SCAN (500 eV) from distorted starts and from the neighbouring charges' structures, and then in HSE06 (450 eV) from the best of those, at the k-point (¼, ¼, ¼), with Γ too for the band edges. Spin–orbit coupling and zero-point motion are left out. Charged cells have Kumagai and Oba's correction, and vertical levels that of Gake et al., both in our own code, with the film's dielectric constants from perturbation theory in r²SCAN, at Γ in one to three of its cells.", "known_error": "In our tests, mostly on vacancies, H and main-group guests in oxides and nitrides, a site's thermodynamic level in HSE06 moved by 0.05 eV in VASP at the same structures (root mean square), by 0.2 in a cell four times as large, and by 0.2 with 60% more starts, which moved a mean of six sites by 0.1. Most hardly moved, and a few by 1 eV or more. Those starts moved HSE06's vertical levels by 0.4 eV, and formation energies in both HSE06 and r²SCAN by 0.2, apart from two sites in Si₃N₄. Where we compared them, HSE06's gaps of such cells lay from about 1.5 eV under measured ones (SiO₂ and AlN) to about 1 over (Nb₂O₅), so whether a level near an edge is in a real film's gap isn't settled.", "check_against_measurements": "In HSE06, eleven vertical levels in amorphous oxides were 0.9 eV from measured absorption, photoemission and detrapping energies (root mean square), which misses our bar of 0.6, though an absorption also has the attraction that these leave out. The error in a change was 1.2 eV, against 2.1 for predicting none. HSE06's thermodynamic levels in two silicate glasses failed against redox potentials in melts: under 80% of pairs were in order, and changes were worse than predicting none. A melt compensates each charge and these cells don't, and the errors follow the defect's charge, by about 1 eV for each unit.", "definitions": "A level is the Fermi level at which two relaxed charges are equal in energy, whatever barrier lies between them. A vertical level keeps the atoms of its first charge, and has no attraction between electron and hole. Each method's edges are its own highest filled and lowest empty levels of the same cell with nothing added. They can be tail states, and they and the film's own traps can lie on the miscoordinated atoms that a fast quench leaves. U is the level at which a charge gains an electron less that at which it loses one. It is given only at sites where every carrier is on or beside the defect, so its mean needn't be the difference of the mean levels. A carrier counts as spread if under about half of it lies in a sphere of 15 atoms' volume. So small a cell can't hold a shallow, hydrogen-like state. A state with no unpaired electron is spin-restricted. Each method has its own state of each charge, which is the lowest that it found, except that one with a spread carrier has to be 0.7 eV lower to count, and one with a carrier trapped elsewhere 0.5 eV. Charges that weren't tried can be lower, as the film itself can trap further carriers. A bond is any contact within 0.45 Å of the covalent radii's sum that no third atom bridges at over 80°. Formation energies have the Fermi level at the method's own valence edge, and exchange atoms with black P and O₂ molecules. They leave out what the glass itself gained, where undoing the defect shows a gain.", "charges_tried": ["+1", "0", "−1"], "sites": 6, "levels": [{"charges": "+1/0", "above_valence_edge_in_hse06_ev": {"mean": 3.54, "standard_deviation": 0.36, "sites": 6}, "below_conduction_edge_in_hse06_ev": {"mean": 1.73, "standard_deviation": 0.36, "sites": 6}, "above_valence_edge_by_site_in_hse06_ev": [2.87, 3.86, 3.56, 3.48, 3.79, 3.71], "above_valence_edge_in_r2scan_ev": {"mean": 2.63, "standard_deviation": 0.35, "sites": 6}}, {"charges": "0/−1", "above_valence_edge_in_hse06_ev": {"mean": 2.54, "standard_deviation": 0.21, "sites": 6}, "below_conduction_edge_in_hse06_ev": {"mean": 2.72, "standard_deviation": 0.21, "sites": 6}, "above_valence_edge_by_site_in_hse06_ev": [2.38, 2.19, 2.67, 2.7, 2.67, 2.65], "above_valence_edge_in_r2scan_ev": {"mean": 1.83, "standard_deviation": 0.2, "sites": 6}}, {"charges": "+1/−1", "above_valence_edge_in_hse06_ev": {"mean": 3.04, "standard_deviation": 0.22, "sites": 6}, "below_conduction_edge_in_hse06_ev": {"mean": 2.22, "standard_deviation": 0.22, "sites": 6}, "above_valence_edge_by_site_in_hse06_ev": [2.62, 3.02, 3.11, 3.09, 3.23, 3.18], "above_valence_edge_in_r2scan_ev": {"mean": 2.23, "standard_deviation": 0.23, "sites": 6}}], "vertical_levels": [{"from_charge": "+1", "to_charge": "0", "above_valence_edge_in_hse06_ev": {"mean": 5.28, "standard_deviation": 0.15, "sites": 3}, "below_conduction_edge_in_hse06_ev": {"mean": -0.01, "standard_deviation": 0.13, "sites": 3}, "above_valence_edge_by_site_in_hse06_ev": [5.1, null, null, 5.39, null, 5.34], "notes_on_hse06": ["At 3 of the 6 sites there is no value, as a carrier lay away from the defect, the orbital nearest the gap wasn't the defect's, the changed state wasn't found on it, or a calculation failed. The mean leaves such sites out.", "At 2 of the 6 sites it lies within the conduction band."]}, {"from_charge": "0", "to_charge": "+1", "above_valence_edge_in_hse06_ev": {"mean": 0.72, "standard_deviation": 0.27, "sites": 6}, "below_conduction_edge_in_hse06_ev": {"mean": 4.54, "standard_deviation": 0.29, "sites": 6}, "above_valence_edge_by_site_in_hse06_ev": [0.48, 0.38, 0.84, 0.74, 1.12, 0.78]}, {"from_charge": "0", "to_charge": "−1", "above_valence_edge_in_hse06_ev": {"mean": 3.71, "standard_deviation": 0.28, "sites": 6}, "below_conduction_edge_in_hse06_ev": {"mean": 1.56, "standard_deviation": 0.33, "sites": 6}, "above_valence_edge_by_site_in_hse06_ev": [3.6, 3.34, 3.64, 3.63, 4.17, 3.85]}, {"from_charge": "−1", "to_charge": "0", "above_valence_edge_in_hse06_ev": {"mean": 1.51, "standard_deviation": 0.24, "sites": 6}, "below_conduction_edge_in_hse06_ev": {"mean": 3.76, "standard_deviation": 0.21, "sites": 6}, "above_valence_edge_by_site_in_hse06_ev": [1.35, 1.22, 1.69, 1.81, 1.33, 1.64]}], "u_by_charge_in_hse06_ev": {"0": {"mean": -1.0, "standard_deviation": 0.4, "sites": 6}}, "states_in_hse06": [{"charge": "+1", "sites_by_where_its_carriers_lie": {"on or beside the defect": 6}, "sites_where_it_is_the_lowest_of_the_charges_tried_somewhere_in_the_gap": 6, "sites_by_unpaired_electrons": {"0": 6}, "sites_with_a_new_bond_between_anions": {"O–P": 6}, "bonds_of_the_added_P": {"La": {"mean_number": 2.7, "mean_length_angstrom": 2.98}, "O": {"mean_number": 1.0, "mean_length_angstrom": 1.73}, "Al": {"mean_number": 1.0, "mean_length_angstrom": 2.38}}, "formation_energy_in_r2scan_ev": {"mean": 3.64, "standard_deviation": 1.24, "sites": 6}}, {"charge": "0", "sites_by_where_its_carriers_lie": {"on or beside the defect": 6}, "sites_where_it_is_the_lowest_of_the_charges_tried_somewhere_in_the_gap": 0, "sites_by_unpaired_electrons": {"1": 6}, "sites_by_element_with_most_spin": {"P": 6}, "spin_on_the_added_P_where_the_state_has_unpaired_electrons": {"mean": 0.67, "standard_deviation": 0.06, "sites": 6}, "bonds_of_the_added_P": {"La": {"mean_number": 3.8, "mean_length_angstrom": 3.04}, "Al": {"mean_number": 1.3, "mean_length_angstrom": 2.36}}, "formation_energy_in_r2scan_ev": {"mean": 6.27, "standard_deviation": 1.24, "sites": 6}}, {"charge": "−1", "sites_where_it_is_the_lowest_of_the_charges_tried_somewhere_in_the_gap": 6, "sites_by_unpaired_electrons": {"0": 6}, "bonds_of_the_added_P": {"La": {"mean_number": 3.8, "mean_length_angstrom": 2.98}, "Al": {"mean_number": 1.3, "mean_length_angstrom": 2.3}}, "formation_energy_in_r2scan_ev": {"mean": 8.1, "standard_deviation": 1.17, "sites": 6}}], "film": {"cells": 6, "atoms_in_a_cell": {"Al": 21, "La": 21, "O": 63}, "atoms_of_all_its_cells_by_number_of_bonds_in_r2scan": {"Al": {"4": 109, "5": 17}, "La": {"5": 3, "6": 33, "7": 62, "8": 23, "9": 5}, "O": {"3": 127, "4": 239, "5": 12}}, "density_in_r2scan_rvv10_g_per_cm3": 4.96, "static_dielectric_constant_in_r2scan": 16.1, "electronic_dielectric_constant_in_r2scan": 3.51, "gap_in_hse06_ev": 5.27, "gap_in_r2scan_ev": 4.18, "cells_found_to_trap_one_hole_stably_with_nothing_added_in_hse06": "6 of 6", "level_of_that_hole_above_valence_edge_in_hse06_ev": {"mean": 0.91, "standard_deviation": 0.12, "sites": 6}, "cells_found_to_trap_one_electron_stably_with_nothing_added_in_hse06": "6 of 6", "level_of_that_electron_above_valence_edge_in_hse06_ev": {"mean": 4.81, "standard_deviation": 0.15, "sites": 6}}, "run_times": ["a batch of r²SCAN relaxations in our DFT code, 92 runs (105 atoms): 17 to 1,089 s each on 16 vCPUs (AMD EPYC).", "a batch of r²SCAN single points in our DFT code, 6 runs (105 atoms): 11 to 14 s each on 16 vCPUs (AMD EPYC).", "a batch of HSE06 relaxations in our DFT code, 34 runs (2 to 105 atoms): 22 to 605 s each on 16 vCPUs (AMD EPYC).", "a batch of HSE06 single points in our DFT code, 12 runs (105 atoms): 31 to 1,091 s each on 16 vCPUs (AMD EPYC)."]}